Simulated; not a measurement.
{"formula": "Na2HfSe2S", "space_group": "C2/m", "property": "spin–orbit splittings at the band edges", "method": {"name": "r²SCAN with spin–orbit coupling", "program": "dft", "known_error": "In our tests on 11 semiconductors with no atom heavier than tellurium, r²SCAN's split-off energies were typically 5% under the measured ones (in Carrier and Wei, arXiv:cond-mat/0403409), while its gaps are usually too narrow, and its spin splittings have had only one test against measurement (Sakano et al., arXiv:1205.3005)."}, "notes": ["The bands, and so the gap, were made self-consistent with spin–orbit coupling, with no atom moved.", "The crystal has an inversion, which with time reversal keeps every level twofold, so no band's spins are split.", "Coordinates of k are in the reciprocal axes of the conventional cell.", "The remaining notes are on the crystal's structure and ground state.", "The gap in r²SCAN is typically 20 to 30% too narrow, by our tests."], "values": {"r²SCAN_gap_without_the_coupling_eV": 2.01, "r²SCAN_gap_with_the_coupling_eV": 1.91, "valence_top_at": "Γ", "conduction_bottom_at": "zone-boundary point k = (0, 1, 0)", "valence_split_off_energy_eV": 0.38, "valence_spin_splitting_meV": 0, "valence_spin_splitting_coefficient_α_eV_Å": 0, "conduction_spin_splitting_meV": 0, "conduction_spin_splitting_coefficient_α_eV_Å": 0}, "structure": {"cell": {"a": 6.858, "b": 11.75, "c": 7.118, "beta": 108.7}, "sites": [["Na", "2a", 0, 0, 0], ["Na", "2d", 0, 0.5, 0.5], ["Na", "4g", 0, 0.3479, 0], ["Hf", "4h", 0, 0.1619, 0.5], ["Se", "8j", 0.2441, 0.1807, 0.2729], ["S", "4i", 0.206, 0, 0.7144]], "relaxed_in": "r²SCAN", "starting_structure": "a calculated one from the Open Quantum Materials Database"}, "ground_state": {"method": "r²SCAN", "program": "dft", "energy_above_hull_meV_per_atom": 4, "magnetic_order": "none"}, "notes_on_the_results": {"notes": ["Without the coupling, the valence edge at Γ has three levels within 167 meV. With it, the second pair of levels there lies 121 meV lower than the first, and the third 461 meV lower. That fits one threefold level which the crystal field has split, with a split-off energy of 383 meV, though the levels' orbitals weren't examined.", "Without the coupling, the conduction edge isn't a threefold level that lies clear of the other bands, so it gets no split-off energy."]}, "run_times": {"this_property": ["r²SCAN+SOC single point with band energies (12 atoms, 32 k-points, with a search for the band edges over many further k-points): 16 s on 16 vCPUs (AMD EPYC)."]}}